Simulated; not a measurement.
{"formula": "CrSeCl", "space_group": "P3m1", "property": "magnetic ground state among collinear orders", "method": {"name": "r²SCAN+rVV10", "program": "dft", "known_error": "On insulators without a U in our tests, it told rightly whether a magnet has a net moment or is an antiferromagnet in 124 of 135, missed measured ordered moments by 0.4 μB on average, and gave an order to 9 of 22 that really have none. Its competing phases and elements may have used any of our builds. Put on one zero, their energies agreed within 0.13 meV per atom in nine of ten, but about one magnetic run in fifty ended in another state."}, "notes": ["The moments are spins alone, and a site's is that within a sphere whose radius is about 0.4 of its atom's shortest bond.", "Without a U, the gap in r²SCAN+rVV10 of a compound with moments on an open d shell can be several times too narrow."], "caution": "Some of these results are doubtful; see the notes after them.", "values": {"magnetic_order": "ferromagnetic", "kind_of_order_is_decided_in_this_method": true, "net_moment_μB_per_formula_unit": 3.0, "magnetisation_T": 0.54, "site_moments_μB": {"Cr": 2.93, "Se": -0.18}, "list_of_orders": [{"order": "parallel spins", "energy_meV_per_magnetic_atom": 0}, {"order": "spins opposed in none of the Cr–Cr pairs at 3.52 Å, all at 5.99 Å and none at 6.10 Å", "energy_meV_per_magnetic_atom": 0.7}, {"order": "spins opposed in 1/3 of the Cr–Cr pairs at 3.52 Å, all at 5.99 Å and 2/3 at 6.10 Å", "energy_meV_per_magnetic_atom": 37}, {"order": "spins opposed in 2/3 of the Cr–Cr pairs at 3.52 Å, all at 5.99 Å and 1/3 at 6.10 Å", "energy_meV_per_magnetic_atom": 74}]}, "structure": {"cell": {"a": 3.522, "c": 5.989}, "sites": [["Cr", "1a", 0, 0, 0], ["Se", "1b", "1/3", "2/3", 0.2305], ["Cl", "1c", "2/3", "1/3", 0.7604]], "relaxed_in": "r²SCAN+rVV10", "starting_structure": "a calculated one from the Alexandria database"}, "ground_state": {"method": "r²SCAN+rVV10", "program": "dft", "energy_above_hull_meV_per_atom": 0}, "notes_on_the_results": {"notes": ["By their coarse meshes of k-points, the list's energies can be several meV off.", "The crystal's relaxation began in space group Cm with 3 atoms in the primitive cell, and ended within 0.03 Å of the higher symmetry of space group P3m1.", "This is the lowest state found from 12 collinear starts. The list's distances and energies, per Cr, are from rougher runs with fewer k-points, on the structure relaxed from parallel spins. With the two compared states relaxed and with the full k-points, the best other state lies 0.7 meV per Cr higher. The list leaves out further states, from +74 up."]}}